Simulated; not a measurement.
{"formula": "Ti4CoGa3", "space_group": "Pmm2", "property": "magnetic ground state among collinear orders", "method": {"name": "r²SCAN", "program": "dft", "known_error": "On metals of V to Ni other than oxides and halides in our tests, it told rightly whether a magnet has a net moment or is an antiferromagnet in 82 of 96, made strong magnets' net moments 14% too large on average, and gave moments to 13 of 22 that have no magnetic order. Its competing phases and elements may have used any of our builds. Put on one zero, their energies agreed within 0.13 meV per atom in nine of ten, but about one magnetic run in fifty ended in another state."}, "notes": ["The moments are spins alone, and a site's is that within a sphere whose radius is about 0.4 of its atom's shortest bond.", "A label such as Ti1 counts that element's sites, in the structure's order.", "r²SCAN puts the magnetic metals Cr, Fe and Co too low in energy beside many of their compounds, so one that has been made can seem unstable, most of all where that element is among its competing phases.", "Plain r²SCAN's moments in the antiferromagnetic metals that we tested were about right where the measured ones are large, but 1 to 2 μB too high where those are about 2 μB or less. Plain r²SCAN also gives moments, small or large, to many metals that have no magnetic order."], "caution": "Some of these results are doubtful; see the notes after them.", "structure": {"cell": {"a": 3.088, "b": 4.012, "c": 9.909}, "sites": [["Ti", "1a", 0, 0, 0], ["Ti", "1b", 0, 0.5, 0.3409], ["Ti", "1c", 0.5, 0, 0.5278], ["Ti", "1d", 0.5, 0.5, 0.8227], ["Co", "1a", 0, 0, 0.7654], ["Ga", "1b", 0, 0.5, 0.605], ["Ga", "1c", 0.5, 0, 0.2548], ["Ga", "1d", 0.5, 0.5, 0.0959]], "relaxed_in": "r²SCAN", "starting_structure": "a calculated one from the Alexandria database"}, "values": {"magnetic_order": "antiferromagnetic", "kind_of_order_is_decided_in_this_method": false, "net_moment_μB_per_formula_unit": 0.0, "site_moments_μB": {"Ti1": [0.17, -0.17], "Ti3": [0.09, -0.09], "Ti4": [0.17, -0.17], "Co": [1.05, -1.05]}, "list_of_orders": [{"order": "the ground state's order (spins opposed in none of the Co–Co pairs at 3.09 Å, none at 4.01 Å and all at 9.91 Å)", "energy_meV_per_magnetic_atom": -2.7}, {"order": "spins opposed in none of the Co–Co pairs at 3.09 Å, none at 4.01 Å and half at 9.91 Å", "energy_meV_per_magnetic_atom": -0.9}, {"order": "spins opposed in none of the Co–Co pairs at 3.09 Å, all at 4.01 Å and none at 9.91 Å", "energy_meV_per_magnetic_atom": -0.2}, {"order": "parallel spins", "energy_meV_per_magnetic_atom": 0}, {"order": "spins opposed in all of the Co–Co pairs at 3.09 Å, none at 4.01 Å and all at 9.91 Å", "energy_meV_per_magnetic_atom": 15.0}]}, "ground_state": {"method": "r²SCAN", "program": "dft", "energy_above_hull_meV_per_atom": 91}, "notes_on_the_results": {"notes": ["By their coarse meshes of k-points, the list's energies can be several meV off.", "The magnetic order is undecided, since the lowest states are too close to rank with confidence. One of them has a net moment of 0.5 μB per formula unit, and the values are for another. Spins are parallel out to 9.26 Å, and opposed in all of the Co–Co pairs at 9.91 Å and in none at 10.09 Å. The spins form alternating (001) layers, 9.9 Å apart.", "This is the lowest state found from 13 collinear starts. The list's distances and energies, per Co, are from rougher runs with fewer k-points, on the structure relaxed from parallel spins. With the full k-points, and relaxed only where that promised a gain, this state lies 3.9 meV per Co below parallel spins. Relaxing this order promised next to no gain, so its structure is the one to which the parallel start relaxed. The list leaves out further states, from +3.3 up."]}}